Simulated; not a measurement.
{"formula": "Ba3Mg2Sn9", "space_group": "Immm", "property": "relaxed structure and formation energy", "method": {"name": "r²SCAN", "program": "dft", "known_error": "On alloys and other crystals with few anions or none in our tests, it missed measured formation enthalpies by 0.05 eV per atom and volumes by 1.5% on average. Its competing phases and elements may have used any of our builds. Put on one zero, their energies agreed within 0.13 meV per atom in nine of ten, but about one magnetic run in fifty ended in another state."}, "notes": ["The values with spin–orbit coupling rest on a further run, with no atom moved. All the others leave it out.", "The hull is built from a list of measured and predicted phases of these elements, in the same method. Most of those were relaxed by a learned potential and then loosely by DFT, which in a few left the potential's cell as it was.", "The states at the Fermi level are averaged over about 0.1 eV.", "A label such as Ba1 counts that element's sites, in the structure's order.", "The formation energy is relative to bcc Ba, hcp Mg and grey Sn.", "Our list of phases has no other structure of this formula, so none was compared.", "r²SCAN puts grey tin, the reference for Sn, about 0.1 eV per atom too far below white tin, the metal (against the real difference in Mehl et al., arXiv:2010.07168). So a metal's formation energy can be about 0.1 eV too high for each Sn atom, as our fit to measured intermetallics also finds, with a wide scatter. That changes its energy above the hull only where elemental Sn is a competing phase."], "caution": "Some of these results are doubtful; see the notes after them.", "values": {"formation_energy_eV_per_atom": -0.402, "energy_above_hull_meV_per_atom": 103, "cohesive_energy_eV_per_atom": 3.18, "band_gap_eV": 0.0, "states_at_fermi_level_per_eV_per_atom": 0.33, "unenhanced_sommerfeld_coefficient_mJ_per_K2_per_mol_of_atoms": 0.78, "density_g_per_cm3": 5.77, "volume_Å3_per_atom": 31.44, "magnetic_order": "none", "formation_energy_with_spin_orbit_eV_per_atom": -0.403, "band_gap_with_spin_orbit_eV": 0.0, "states_at_fermi_level_with_spin_orbit_per_eV_per_atom": 0.33, "dimensions_of_bonding": 3, "is_polar": false, "nearest_neighbours_Å": {"Sn–Sn": 2.93, "Mg–Sn": 3.01, "Ba–Sn": 3.46}, "neighbours": {"Ba1": "8 Sn at 3.69 Å and 2 Ba at 4.35 Å", "Ba2": "14 Sn at 3.46 to 4.33 Å, 2 Mg at 4.00 Å and 1 Ba at 4.35 Å", "Mg": "8 Sn (2 at 3.01, 2 at 3.03 and 4 at 3.38 Å), 1 Mg at 3.84 Å and 2 Ba at 4.00 Å", "Sn1": "4 Mg at 3.01 Å and 4 Sn at 3.36 Å", "Sn2": "4 Sn (2 at 2.93, 1 at 3.35 and 1 at 3.36 Å, the nearest two 104° apart), 2 Mg at 3.38 Å and 2 Ba at 3.46 Å", "Sn3": "3 Sn (2 at 2.93 and 1 at 3.35 Å), 1 Mg at 3.03 Å and 4 Ba (2 at 3.69 and 2 at 3.76 Å) [1 more Ba at 4.33 Å]"}, "lowest_mixture_of_other_formulas": [{"formula": "BaSn2", "space_group": "P-3m1", "share_of_atoms": 0.536, "formation_energy_eV_per_atom": -0.696, "structure_is_from": "the Materials Project"}, {"formula": "BaMg4Sn3", "space_group": "P4/mmm", "share_of_atoms": 0.286, "formation_energy_eV_per_atom": -0.464, "structure_is_by_analogy": true}, {"formula": "Sn", "share_of_atoms": 0.179}], "energy_above_that_mixture_meV_per_atom": 103}, "structure": {"cell": {"a": 4.634, "b": 12.085, "c": 15.717}, "sites": [["Ba", "2a", 0, 0, 0], ["Ba", "4i", 0, 0, 0.2765], ["Mg", "4h", 0, 0.1588, 0.5], ["Sn", "2d", 0.5, 0, 0.5], ["Sn", "8l", 0, 0.3073, 0.1545], ["Sn", "8l", 0, 0.3389, 0.3659]], "relaxed_in": "r²SCAN", "before_relaxation": {"source": "a calculated one from the Alexandria database", "space_group": "Immm", "cell": {"a": 4.77, "b": 12.272, "c": 14.927}, "sites": [["Ba", "2a", 0, 0, 0], ["Ba", "4i", 0, 0, 0.3067], ["Mg", "4h", 0, 0.1969, 0.5], ["Sn", "2d", 0.5, 0, 0.5], ["Sn", "8l", 0, 0.2892, 0.1389], ["Sn", "8l", 0, 0.3642, 0.3466]]}}, "notes_on_the_results": {"notes": ["DFT reaches this structure both by itself and after a learned potential has taken the relaxation's first steps. No distortion of lower symmetry was looked for, except any that an order of spins or orbitals brings, so the crystal may be unstable against one.", "The crystal's relaxation moved far from the starting structure.", "No moments survive from a start with parallel spins."]}, "run_times": {"relaxation_and_ground_state": ["The learned potential PET-MAD, first guess at the structure, which DFT may not use (14 atoms): 13 s on 4 vCPUs (AMD EPYC).", "r²SCAN single point, 3 runs (14 atoms): from 23 s (81 k-points, light settings) to 40 s (24 k-points, spin-polarised) on 4 vCPUs (Intel Xeon), summing to 1.7 min.", "r²SCAN single point, 2 runs (14 atoms): 6 s (81 k-points, spin-polarised, light settings) and 11 s (192 k-points) on 16 vCPUs.", "r²SCAN relaxation, 4 runs (14 atoms): from 11 s (40 k-points, 6 steps) to 55 s (96 k-points, 10 steps) on 16 vCPUs (Intel Xeon), summing to 1.7 min.", "r²SCAN single point with band energies (14 atoms, 135 k-points, bands at 119 k-points): 61 s on 16 vCPUs (Intel Xeon).", "r²SCAN single point with density of states (14 atoms, 48 k-points, 384-point k-mesh for the density of states): 22 s on 16 vCPUs (Intel Xeon).", "r²SCAN+SOC single point with density of states (14 atoms, 48 k-points, 384-point k-mesh for the density of states): 49 s on 16 vCPUs (Intel Xeon).", "Together these used 75 vCPU-minutes."]}}